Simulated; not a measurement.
{"formula": "TiTaZn4", "space_group": "Pmmm", "property": "magnetic ground state among collinear orders", "method": {"name": "r²SCAN", "program": "dft", "known_error": "On metals with no moment on V to Ni or in an f shell in our tests, it told rightly whether a magnet has a net moment or is an antiferromagnet in 4 of 7, gave moments to 7 of 18 that have no magnetic order, and made weak magnets' moments several times too large. Its competing phases and elements may have used any of our builds. Put on one zero, their energies agreed within 0.13 meV per atom in nine of ten, but about one magnetic run in fifty ended in another state."}, "notes": ["The moments are spins alone, and a site's is that within a sphere whose radius is about 0.4 of its atom's shortest bond.", "The values with spin–orbit coupling rest on a further run, with no atom moved and the spins started along c. All the others leave it out."], "caution": "Some of these results are doubtful; see the notes after them.", "values": {"magnetic_order": "antiferromagnetic", "kind_of_order_is_decided_in_this_method": false, "net_moment_μB_per_formula_unit": 0.0, "site_moments_μB": {"Ti": [0.44, -0.44]}, "with_spin_orbit": {"sizes_of_spin_moments_μB": {"Ti": 0.43}}, "without_it_on_the_same_k_points": {"sizes_of_spin_moments_μB": {"Ti": 0.44}}, "list_of_orders": [{"order": "the ground state's order (spins opposed in all of the Ti–Ti pairs at 4.21 Å and all at 7.30 Å)", "energy_meV_per_magnetic_atom": -3.9}, {"order": "spins opposed in all of the Ti–Ti pairs at 4.21 Å and none at 7.30 Å", "energy_meV_per_magnetic_atom": -2.7}, {"order": "parallel spins (0.3 μB on Ti)", "energy_meV_per_magnetic_atom": 0}, {"order": "no moments", "energy_meV_per_magnetic_atom": 4.9}]}, "structure": {"cell": {"a": 2.928, "b": 4.207, "c": 7.294}, "sites": [["Ti", "1a", 0, 0, 0], ["Ta", "1g", 0, 0.5, 0.5], ["Zn", "2s", 0.5, 0, 0.3325], ["Zn", "2t", 0.5, 0.5, 0.1657]], "relaxed_in": "r²SCAN", "starting_structure": "a calculated one from the Alexandria database"}, "ground_state": {"method": "r²SCAN", "program": "dft", "energy_above_hull_meV_per_atom": 104}, "notes_on_the_results": {"notes": ["By their coarse meshes of k-points, the list's energies can be several meV off.", "The magnetic order is undecided, since the lowest states are too close to rank with confidence. One of them has a net moment of 0.3 μB per formula unit, and the values are for another. Spins are parallel out to 2.93 Å, and opposed in all of the Ti–Ti pairs at 4.21 Å and in all at 5.13 Å. The spins form alternating (011) layers, 3.6 Å apart. DFT often gives a metal weak moments that the real one lacks, so this one's may not be real.", "This is the lowest state found from nine collinear starts. The list's distances and energies, per Ti, are from rougher runs with fewer k-points, on the structure relaxed from parallel spins. With the two compared states relaxed and with the full k-points, this state lies 2.6 meV per Ti below parallel spins."]}}